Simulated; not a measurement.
{"series": "Mn on Al's site in different crystals", "what_changes": "the host, in order of its band gap", "about": "These values are gathered from the members' own records, and the series may have further members that aren't given here. A pair of members is compared in the methods that have both. The methods disagree on it if two put it in opposite orders, each by more than any stated margin, and it's otherwise too close to tell if one is within that margin. Signs are counted likewise. A percentage is null where the mean size is within the margin. Agreement between methods doesn't show that they're right.", "quantities": [{"quantity": "the donor level, at which it stops being positive, in eV below the conduction-band bottom", "methods_and_checks": ["Each member is one guest atom in a supercell at one k-point, corrected for the cell's size, and usually by a larger cell in r²SCAN, which in narrow gaps has four. With VASP its structures were searched for in PBEsol and relaxed in r²SCAN, with rVV10 where that is named. The hybrids HSE06 and DD-RSH-CAM, in our DFT code, start mainly from those and from each other's, and r²SCAN's levels are set against HSE06's band edges, so the three aren't independent. Spin–orbit coupling is left out. Where an element has several sites, members may be on different ones. A value that isn't settled is left out, and the members' own records have further doubts. On 104 measured levels r²SCAN was 14% of the gap off on average, which passed our mark. It missed on 3d metals on a site and in Ge. On 105 measured levels HSE06 was 13% of the gap off on average, which passed our mark. It missed on 3d metals on a site, on interstitials and in Ge. On 98 measured levels DD-RSH-CAM was 16% of the gap off on average, which passed our mark. It missed on 3d metals on a site, on interstitials, in Ge, on single acceptors, on interstitial hydrogen and on 3d metals. The tests of the method as it's run here weren't blind: the calculation, and our rules for which values count, were refined after results on those cases had been seen, though nothing was fitted to them. In earlier blind tests against measurement, all three passed our mark on hydrogen and missed it on single donors, and r²SCAN passed it on 3d metals and missed it on single acceptors. A level in the gap is never negative, so the tally of signs says nothing here."], "members": [{"member": "In3AlAs4 (P-43m)", "note": "None was found in r²SCAN+rVV10. None is counted, though there may be one, in HSE06 and DD-RSH-CAM. It has no larger supercell."}, {"member": "GaAlSb2 (P-4m2)", "note": "None was found in HSE06 and DD-RSH-CAM. None is counted, though there may be one, in r²SCAN+rVV10."}, {"member": "Al2SbAs (P-4m2)", "note": "None was found in each method."}, {"member": "Ga7AlAs8 (F-43m)", "note": "None is counted, though there may be one, in each method."}, {"member": "Al4Sb3As (P-43m)", "note": "None was found in each method. It has no larger supercell."}, {"member": "Ga3AlAs4 (P-43m)", "note": "None was found in each method. It has no larger supercell."}, {"member": "Al8SbAs7 (F-43m)", "note": "None is counted, though there may be one, in each method."}, {"member": "AlSb (F-43m)", "note": "None was found in HSE06 and DD-RSH-CAM. None is counted, though there may be one, in r²SCAN+rVV10."}, {"member": "GaAlAs2 (P-4m2)", "note": "None was found in HSE06 and DD-RSH-CAM.", "r²SCAN": 1.69}, {"member": "AlAs (F-43m)", "note": "None is counted, though there may be one, in r²SCAN. It isn't settled in DD-RSH-CAM.", "HSE06": 2.05}, {"member": "Ga3AlP4 (P-43m)", "note": "It isn't settled in DD-RSH-CAM.", "r²SCAN": 1.98, "HSE06": 2.23}, {"member": "InAlP2 (P-4m2)", "note": "None was found in HSE06 and DD-RSH-CAM. It has no larger supercell.", "r²SCAN": 2.1}, {"member": "AlP (F-43m)", "r²SCAN": 1.84, "HSE06": 2.12, "DD-RSH-CAM": 2.26}, {"member": "GaAl3P4 (P-43m)", "note": "It isn't settled in DD-RSH-CAM.", "r²SCAN": 1.86, "HSE06": 2.13}, {"member": "InAl3P4 (P-43m)", "r²SCAN": 1.95, "HSE06": 2.21, "DD-RSH-CAM": 2.33}, {"member": "YAl3N4 (Cm)", "r²SCAN": 2.39, "HSE06": 2.88, "DD-RSH-CAM": 3.42}, {"member": "InAl7N8 (Cm)", "r²SCAN": 2.97, "HSE06": 3.48, "DD-RSH-CAM": 4.21}, {"member": "Al7BN8 (Cm)", "r²SCAN": 3.2, "HSE06": 3.64, "DD-RSH-CAM": 4.44}, {"member": "LaAlO3 (R-3c)", "note": "It isn't settled in HSE06 and DD-RSH-CAM.", "r²SCAN": 2.2}, {"member": "GaAl7N8 (Cm)", "r²SCAN": 3.52, "HSE06": 4.03, "DD-RSH-CAM": 4.83}, {"member": "ScAl7N8 (Cm)", "r²SCAN": 3.4, "HSE06": 3.86, "DD-RSH-CAM": 4.57}, {"member": "AlN (P6_3mc)", "r²SCAN": 3.78, "HSE06": 4.29, "DD-RSH-CAM": 5.12}, {"member": "MgAl2O4 (Fd-3m)", "note": "It isn't settled in DD-RSH-CAM.", "r²SCAN": 3.81, "HSE06": 4.35}, {"member": "Al2O3 (R-3c)", "note": "It isn't settled in DD-RSH-CAM.", "r²SCAN": 4.82, "HSE06": 5.43}], "agreement": {"margin": 0.05, "all methods": {"on_each_member's_sign": {"agree": 12, "disagree": 0}, "on_each_pair's_order": {"agree": 63, "disagree": 0, "too_close_to_tell": 3}}, "HSE06 against r²SCAN": {"on_each_member's_sign": {"agree": 12, "disagree": 0}, "on_each_pair's_order": {"agree": 63, "disagree": 0, "too_close_to_tell": 3}, "mean_difference": 0.427, "mean_absolute_difference_as_percent_of_the_mean_size": 14.4, "mean_absolute_difference_in_changes_between_members_as_percent_of_their_mean_size": 12.9}, "DD-RSH-CAM against r²SCAN": {"on_each_member's_sign": {"agree": 8, "disagree": 0}, "on_each_pair's_order": {"agree": 28, "disagree": 0}, "mean_difference": 1.02, "mean_absolute_difference_as_percent_of_the_mean_size": 35.3, "mean_absolute_difference_in_changes_between_members_as_percent_of_their_mean_size": 48.1}}}, {"quantity": "the acceptor level, at which it turns negative, in eV above the valence-band top", "methods_and_checks": ["Each member is one guest atom in a supercell at one k-point, corrected for the cell's size, and usually by a larger cell in r²SCAN, which in narrow gaps has four. With VASP its structures were searched for in PBEsol and relaxed in r²SCAN, with rVV10 where that is named. The hybrids HSE06 and DD-RSH-CAM, in our DFT code, start mainly from those and from each other's, and r²SCAN's levels are set against HSE06's band edges, so the three aren't independent. Spin–orbit coupling is left out. Where an element has several sites, members may be on different ones. A value that isn't settled is left out, and the members' own records have further doubts. On 104 measured levels r²SCAN was 14% of the gap off on average, which passed our mark. It missed on 3d metals on a site and in Ge. On 105 measured levels HSE06 was 13% of the gap off on average, which passed our mark. It missed on 3d metals on a site, on interstitials and in Ge. On 98 measured levels DD-RSH-CAM was 16% of the gap off on average, which passed our mark. It missed on 3d metals on a site, on interstitials, in Ge, on single acceptors, on interstitial hydrogen and on 3d metals. The tests of the method as it's run here weren't blind: the calculation, and our rules for which values count, were refined after results on those cases had been seen, though nothing was fitted to them. In earlier blind tests against measurement, all three passed our mark on hydrogen and missed it on single donors, and r²SCAN passed it on 3d metals and missed it on single acceptors. A level in the gap is never negative, so the tally of signs says nothing here."], "members": [{"member": "In3AlAs4 (P-43m)", "note": "It isn't settled in HSE06 and DD-RSH-CAM. It has no larger supercell.", "r²SCAN+rVV10": 0.2}, {"member": "GaAlSb2 (P-4m2)", "note": "A spread carrier makes it less sure in HSE06 and DD-RSH-CAM.", "r²SCAN+rVV10": 0.12, "HSE06": 0.13, "DD-RSH-CAM": 0.15}, {"member": "Al2SbAs (P-4m2)", "r²SCAN+rVV10": 0.58, "HSE06": 0.38, "DD-RSH-CAM": 0.4}, {"member": "Ga7AlAs8 (F-43m)", "note": "A spread carrier makes it less sure in HSE06 and DD-RSH-CAM.", "r²SCAN": 0.28, "HSE06": 0.27, "DD-RSH-CAM": 0.27}, {"member": "Al4Sb3As (P-43m)", "note": "It has no larger supercell.", "r²SCAN+rVV10": 0.37, "HSE06": 0.15, "DD-RSH-CAM": 0.16}, {"member": "Ga3AlAs4 (P-43m)", "note": "It has no larger supercell.", "r²SCAN": 0.25, "HSE06": 0.05, "DD-RSH-CAM": 0.0}, {"member": "Al8SbAs7 (F-43m)", "r²SCAN": 0.84, "HSE06": 0.61, "DD-RSH-CAM": 0.62}, {"member": "AlSb (F-43m)", "note": "A spread carrier makes it less sure in HSE06 and DD-RSH-CAM.", "r²SCAN+rVV10": 0.24, "HSE06": 0.24, "DD-RSH-CAM": 0.28}, {"member": "GaAlAs2 (P-4m2)", "note": "A spread carrier makes it less sure in HSE06 and DD-RSH-CAM.", "r²SCAN": 0.33, "HSE06": 0.33, "DD-RSH-CAM": 0.35}, {"member": "AlAs (F-43m)", "note": "It isn't settled in DD-RSH-CAM.", "r²SCAN": 0.71, "HSE06": 0.48}, {"member": "Ga3AlP4 (P-43m)", "note": "It isn't settled in DD-RSH-CAM.", "r²SCAN": 0.7, "HSE06": 0.43}, {"member": "InAlP2 (P-4m2)", "note": "It has no larger supercell.", "r²SCAN": 0.63, "HSE06": 0.32, "DD-RSH-CAM": 0.27}, {"member": "AlP (F-43m)", "r²SCAN": 0.96, "HSE06": 0.67, "DD-RSH-CAM": 0.68}, {"member": "GaAl3P4 (P-43m)", "note": "It isn't settled in DD-RSH-CAM.", "r²SCAN": 0.81, "HSE06": 0.52}, {"member": "InAl3P4 (P-43m)", "r²SCAN": 0.84, "HSE06": 0.54, "DD-RSH-CAM": 0.47}, {"member": "YAl3N4 (Cm)", "r²SCAN": 2.08, "HSE06": 1.73, "DD-RSH-CAM": 1.71}, {"member": "InAl7N8 (Cm)", "r²SCAN": 2.59, "HSE06": 2.2, "DD-RSH-CAM": 2.22}, {"member": "Al7BN8 (Cm)", "r²SCAN": 2.63, "HSE06": 2.22, "DD-RSH-CAM": 2.27}, {"member": "LaAlO3 (R-3c)", "note": "It isn't settled in HSE06 and DD-RSH-CAM.", "r²SCAN": 3.81}, {"member": "GaAl7N8 (Cm)", "r²SCAN": 2.65, "HSE06": 2.26, "DD-RSH-CAM": 2.32}, {"member": "ScAl7N8 (Cm)", "r²SCAN": 2.5, "HSE06": 2.1, "DD-RSH-CAM": 2.11}, {"member": "AlN (P6_3mc)", "r²SCAN": 2.69, "HSE06": 2.29, "DD-RSH-CAM": 2.38}, {"member": "MgAl2O4 (Fd-3m)", "note": "It isn't settled in DD-RSH-CAM.", "r²SCAN": 4.47, "HSE06": 4.15}, {"member": "Al2O3 (R-3c)", "note": "It isn't settled in DD-RSH-CAM.", "r²SCAN": 4.26, "HSE06": 3.87}], "agreement": {"margin": 0.05, "all methods": {"on_each_member's_sign": {"agree": 21, "disagree": 0, "too_close_to_tell": 1}, "on_each_pair's_order": {"agree": 194, "disagree": 2, "too_close_to_tell": 15}}, "r²SCAN against HSE06": {"on_each_member's_sign": {"agree": 17, "disagree": 0, "too_close_to_tell": 1}, "on_each_pair's_order": {"agree": 141, "disagree": 0, "too_close_to_tell": 12}, "mean_difference": 0.288, "mean_absolute_difference_as_percent_of_the_mean_size": 20.7, "mean_absolute_difference_in_changes_between_members_as_percent_of_their_mean_size": 9.4}, "DD-RSH-CAM against HSE06": {"on_each_member's_sign": {"agree": 16, "disagree": 0, "too_close_to_tell": 1}, "on_each_pair's_order": {"agree": 127, "disagree": 0, "too_close_to_tell": 9}, "mean_difference": 0.01, "mean_absolute_difference_as_percent_of_the_mean_size": 3.3, "mean_absolute_difference_in_changes_between_members_as_percent_of_their_mean_size": 4.6}, "r²SCAN+rVV10 against HSE06": {"on_each_member's_sign": {"agree": 4, "disagree": 0}, "on_each_pair's_order": {"agree": 4, "disagree": 1, "too_close_to_tell": 1}, "mean_difference": 0.102, "mean_absolute_difference_as_percent_of_the_mean_size": 47.8, "mean_absolute_difference_in_changes_between_members_as_percent_of_their_mean_size": 106.0}}}, {"quantity": "formation energy from the elements at 0 K, with the Fermi level in mid-gap, in eV", "methods_and_checks": ["The guest comes from its element at 0 K, and any atom that it replaces returns to its own, so no compound limits their chemical potentials. The Fermi level is in the middle of HSE06's gap, and each method has its own lowest charge there. The elements have r²SCAN's structures and magnetic orders in each method, but for weak moments and moves worth under 0.05 eV, and any change that r²SCAN found in a larger supercell is added in each. Unless it's noted otherwise, the r²SCAN and rev-vdW-DF2 values are VASP's, shifted by our DFT code's difference from it on single points in r²SCAN. The HSE06 value comes from the same code and supercells as its levels, with no dispersion forces. The rev-vdW-DF2 value comes from single points in VASP on r²SCAN's structures and spins, at each charge within 0.5 eV of the lowest in r²SCAN. HSE06's and rev-vdW-DF2's formation energies haven't been checked against measurements."], "members": [{"member": "In3AlAs4 (P-43m)", "note": "It has no larger supercell.", "r²SCAN+rVV10": 0.99, "rev-vdW-DF2": 1.66}, {"member": "GaAlSb2 (P-4m2)", "note": "HSE06's value rests on elemental Mn, and a hybrid is poorly suited to a magnetic metal.", "r²SCAN+rVV10": 0.67, "HSE06": 0.06, "rev-vdW-DF2": 1.3}, {"member": "Al2SbAs (P-4m2)", "note": "The charge in mid-gap is −1 in r²SCAN+rVV10, −1 in HSE06, 0 in rev-vdW-DF2. HSE06's value rests on elemental Mn, and a hybrid is poorly suited to a magnetic metal.", "r²SCAN+rVV10": 0.82, "HSE06": 0.2, "rev-vdW-DF2": 1.46}, {"member": "Ga7AlAs8 (F-43m)", "note": "HSE06's value rests on elemental Mn, and a hybrid is poorly suited to a magnetic metal.", "r²SCAN": 0.82, "HSE06": 0.35, "rev-vdW-DF2": 1.49}, {"member": "Al4Sb3As (P-43m)", "note": "HSE06's value rests on elemental Mn, and a hybrid is poorly suited to a magnetic metal. It has no larger supercell.", "r²SCAN+rVV10": 0.74, "HSE06": 0.09, "rev-vdW-DF2": 1.42}, {"member": "Ga3AlAs4 (P-43m)", "note": "HSE06's value rests on elemental Mn, and a hybrid is poorly suited to a magnetic metal. It has no larger supercell.", "r²SCAN": 0.82, "HSE06": 0.33, "rev-vdW-DF2": 1.51}, {"member": "Al8SbAs7 (F-43m)", "note": "The charge in mid-gap is 0 in r²SCAN, −1 in HSE06, 0 in rev-vdW-DF2. HSE06's value rests on elemental Mn, and a hybrid is poorly suited to a magnetic metal.", "r²SCAN": 1.02, "HSE06": 0.47, "rev-vdW-DF2": 1.52}, {"member": "AlSb (F-43m)", "note": "HSE06's value rests on elemental Mn, and a hybrid is poorly suited to a magnetic metal.", "r²SCAN+rVV10": 0.55, "HSE06": -0.1, "rev-vdW-DF2": 1.21}, {"member": "GaAlAs2 (P-4m2)", "note": "HSE06's value rests on elemental Mn, and a hybrid is poorly suited to a magnetic metal.", "r²SCAN": 0.84, "HSE06": 0.33, "rev-vdW-DF2": 1.53}, {"member": "AlAs (F-43m)", "note": "HSE06's value rests on elemental Mn, and a hybrid is poorly suited to a magnetic metal.", "r²SCAN": 0.97, "HSE06": 0.41, "rev-vdW-DF2": 1.68}, {"member": "Ga3AlP4 (P-43m)", "note": "HSE06's value rests on elemental Mn, and a hybrid is poorly suited to a magnetic metal.", "r²SCAN": 0.98, "HSE06": 0.49, "rev-vdW-DF2": 1.58}, {"member": "InAlP2 (P-4m2)", "note": "HSE06's value rests on elemental Mn, and a hybrid is poorly suited to a magnetic metal. It has no larger supercell.", "r²SCAN": 0.83, "HSE06": 0.27, "rev-vdW-DF2": 1.46}, {"member": "AlP (F-43m)", "note": "HSE06's value rests on elemental Mn, and a hybrid is poorly suited to a magnetic metal.", "r²SCAN": 1.32, "HSE06": 0.78, "rev-vdW-DF2": 1.94}, {"member": "GaAl3P4 (P-43m)", "note": "HSE06's value rests on elemental Mn, and a hybrid is poorly suited to a magnetic metal.", "r²SCAN": 1.21, "HSE06": 0.67, "rev-vdW-DF2": 1.83}, {"member": "InAl3P4 (P-43m)", "note": "HSE06's value rests on elemental Mn, and a hybrid is poorly suited to a magnetic metal.", "r²SCAN": 1.04, "HSE06": 0.47, "rev-vdW-DF2": 1.69}, {"member": "YAl3N4 (Cm)", "note": "The charge in mid-gap is 0 in r²SCAN, −1 in HSE06, 0 in rev-vdW-DF2. HSE06's value rests on elemental Mn, and a hybrid is poorly suited to a magnetic metal.", "r²SCAN": 2.32, "HSE06": 1.94, "rev-vdW-DF2": 2.74}, {"member": "InAl7N8 (Cm)", "note": "The charge in mid-gap is 0 in r²SCAN, −1 in HSE06, 0 in rev-vdW-DF2. HSE06's value rests on elemental Mn, and a hybrid is poorly suited to a magnetic metal.", "r²SCAN": 2.92, "HSE06": 2.59, "rev-vdW-DF2": 3.33}, {"member": "Al7BN8 (Cm)", "note": "The charge in mid-gap is 0 in r²SCAN, −1 in HSE06, 0 in rev-vdW-DF2. HSE06's value rests on elemental Mn, and a hybrid is poorly suited to a magnetic metal.", "r²SCAN": 2.94, "HSE06": 2.4, "rev-vdW-DF2": 3.29}, {"member": "LaAlO3 (R-3c)", "note": "The shift of VASP's values is 0.22 eV downwards.", "r²SCAN": 2.98, "rev-vdW-DF2": 3.29}, {"member": "GaAl7N8 (Cm)", "note": "The charge in mid-gap is 0 in r²SCAN, −1 in HSE06, 0 in rev-vdW-DF2. HSE06's value rests on elemental Mn, and a hybrid is poorly suited to a magnetic metal.", "r²SCAN": 3.21, "HSE06": 2.59, "rev-vdW-DF2": 3.59}, {"member": "ScAl7N8 (Cm)", "note": "The charge in mid-gap is −1 in r²SCAN, −1 in HSE06, 0 in rev-vdW-DF2. HSE06's value rests on elemental Mn, and a hybrid is poorly suited to a magnetic metal.", "r²SCAN": 2.83, "HSE06": 2.19, "rev-vdW-DF2": 3.38}, {"member": "AlN (P6_3mc)", "note": "The charge in mid-gap is −1 in r²SCAN, −1 in HSE06, 0 in rev-vdW-DF2. HSE06's value rests on elemental Mn, and a hybrid is poorly suited to a magnetic metal.", "r²SCAN": 3.16, "HSE06": 2.48, "rev-vdW-DF2": 3.66}, {"member": "MgAl2O4 (Fd-3m)", "note": "The charge in mid-gap is 0 in r²SCAN, 0 in HSE06, +1 in rev-vdW-DF2. HSE06's value rests on elemental Mn, and a hybrid is poorly suited to a magnetic metal.", "r²SCAN": 3.33, "HSE06": 2.96, "rev-vdW-DF2": 3.83}, {"member": "Al2O3 (R-3c)", "note": "The charge in mid-gap is 0 in r²SCAN, −1 in HSE06, 0 in rev-vdW-DF2. HSE06's value rests on elemental Mn, and a hybrid is poorly suited to a magnetic metal.", "r²SCAN": 3.61, "HSE06": 3.04, "rev-vdW-DF2": 4.17}], "agreement": {"margin": 0.1, "all methods": {"on_each_member's_sign": {"agree": 21, "disagree": 0, "too_close_to_tell": 3}, "on_each_pair's_order": {"agree": 208, "disagree": 1, "too_close_to_tell": 44}}, "HSE06 against rev-vdW-DF2": {"on_each_member's_sign": {"agree": 19, "disagree": 0, "too_close_to_tell": 3}, "on_each_pair's_order": {"agree": 189, "disagree": 1, "too_close_to_tell": 41}, "mean_difference": -1.12, "mean_absolute_difference_as_percent_of_the_mean_size": 49.6, "mean_absolute_difference_in_changes_between_members_as_percent_of_their_mean_size": 16.3}, "r²SCAN against rev-vdW-DF2": {"on_each_member's_sign": {"agree": 19, "disagree": 0}, "on_each_pair's_order": {"agree": 145, "disagree": 0, "too_close_to_tell": 26}, "mean_difference": -0.545, "mean_absolute_difference_as_percent_of_the_mean_size": 21.8, "mean_absolute_difference_in_changes_between_members_as_percent_of_their_mean_size": 12.9}, "r²SCAN+rVV10 against rev-vdW-DF2": {"on_each_member's_sign": {"agree": 5, "disagree": 0}, "on_each_pair's_order": {"agree": 7, "disagree": 0, "too_close_to_tell": 3}, "mean_difference": -0.656, "mean_absolute_difference_as_percent_of_the_mean_size": 46.5, "mean_absolute_difference_in_changes_between_members_as_percent_of_their_mean_size": 12.3}}}]}